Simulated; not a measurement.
{"formula": "Cs2B6H6", "space_group": "Fm-3m", "property": "effective masses", "method": {"name": "r²SCAN without spin–orbit coupling or phonons, as the bare bands' conductivity masses, averaged over each edge's carriers at 300 K", "program": "The DFT code and BoltzTraP2 26.3.1", "known_error": "We have no test on bands as narrow as its holes', whose masses depend strongly on the functional, and whose real carriers often hop as small polarons, while in our tests the electrons' masses of 12 semiconductors were 8% off HSE06's."}, "notes": ["The distance to the next band is the least at one k-point, among the states within 0.1 eV of the edge.", "Spin–orbit coupling splits a degenerate valence top, and in our tests on nine cubic crystals made the holes' density-of-states mass 1.8 times lighter.", "The remaining notes are on the crystal's structure and ground state.", "The gap in r²SCAN is typically 20 to 30% too narrow, by our tests."], "values": {"electron_mass_mₑ": 0.71, "electron_density_of_states_mass_mₑ": 1.4, "effective_density_of_conduction_states_at_300_K_per_cm3": 4.4e+19, "conduction_bottom_at": "X", "distance_to_the_next_conduction_band_eV": 0.84, "hole_mass_mₑ": 7.1, "hole_density_of_states_mass_mₑ": 11, "effective_density_of_valence_states_at_300_K_per_cm3": 9.8e+20, "valence_top_at": "Γ", "distance_to_the_next_valence_band_eV": 0.0}, "structure": {"cell": {"a": 9.575}, "sites": [["Cs", "8c", 0.25, 0.25, 0.25], ["B", "24e", 0.1273, 0, 0], ["H", "24e", 0.2531, 0, 0]], "relaxed_in": "r²SCAN", "starting_structure": "a measured one from the Crystallography Open Database"}, "ground_state": {"method": "r²SCAN", "program": "dft", "energy_above_hull_meV_per_atom": 28, "magnetic_order": "none"}, "notes_on_the_results": {"notes": ["Three bands meet at the valence top."]}, "run_times": {"this_property": ["r²SCAN single point with band energies, 2 runs (14 atoms, 4×4×4 k-mesh): 10 s (bands at 16 k-points) and 15 s (bands at 72 k-points) on 4 vCPUs (AMD EPYC).", "r²SCAN single point with band energies, 3 runs (14 atoms, 4×4×4 k-mesh): from 5 s (bands at 92 k-points) to 10 s (bands at 320 k-points) on 16 vCPUs (AMD EPYC), summing to 22 s.", "BoltzTraP2, band interpolation and Boltzmann transport (14 atoms, 4 bands, 144 irreducible k-points): 5 s on 4 vCPUs (AMD EPYC).", "Together these used 7.9 vCPU-minutes."]}}